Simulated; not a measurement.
{"formula": "Zr2Si0.75Ir0.25", "space_group": "I4/mcm", "property": "random alloy", "of": {"alloy": "Zr2Si1-xIrx", "x": 0.25}, "method": {"name": "r²SCAN on a special quasirandom cell of 60 atoms, at 0 K and without the entropy of mixing", "program": "The DFT code, and icet 4.0 for the arrangement", "known_error": "We have no test on such alloys, and in our tests on eight alloys of two metals, the mixing energy missed the measured or fitted one by 17 meV per atom on average, and by 48 in Cu–Au."}, "notes": ["The distances are means over each shared site's 10 nearest atoms.", "The formation energy is relative to ω-Zr (lower in r²SCAN than its usual form), fcc Ir and diamond Si."], "caution": "Some of these results are doubtful; see the notes after them.", "values": {"mixing_energy_meV_per_atom": 38.4, "interaction_parameter_eV_per_shared_site": 0.614, "formation_energy_eV_per_atom": -0.765, "net_spin_moment_μB_per_atom": 0.0, "density_g_per_cm3": 7.12, "volume_Å3_per_atom": 19.56, "volume_above_vegards_law_percent": -0.5, "mean_nearest_neighbour_distances_Å": {"Zr–Si": 2.82, "Zr–Ir": 2.83, "Si–Si": 2.69, "Si–Ir": 2.68, "Ir–Ir": 2.68}}, "structure": {"cell": {"a": 6.61, "c": 5.373}, "sites": [["Zr", "8h", 0.1594, 0.6594, 0], [{"Si": 0.75, "Ir": 0.25}, "4a", 0, 0, 0.25]], "relaxed_in": "r²SCAN", "starting_structure": "one between the relaxed Zr2Si and Zr2Ir, both begun in the structure of Zr2Si, which is a measured one from the Crystallography Open Database"}, "ground_state": {"method": "r²SCAN", "program": "dft", "energy_above_hull_meV_per_atom": 47}, "notes_on_the_results": {"notes": ["Among measured and predicted phases the hull is of Zr2Si (I4/mcm) and Zr2Ir (Pnma), and lies 9 meV per atom below the end members in this structure, from which the mixing energy is taken.", "The mixing energy takes the end members on the cell's own k-points, and would be 38.3 meV per atom with them on their usual meshes. In our tests on small cells of metals, the k-points left errors of up to 4 meV per atom in the mixing energy.", "Neither end member was found to have moments, and the cell was started with parallel spins on Ir. Another cell, which was started without spin, gave a mixing energy of 38.4 meV per atom, at x = 0.25. No other start was tried, so a lower state may exist.", "The cell ended with next to no moment.", "The structure is the supercell's average, in Zr2Si's symmetry, and the atoms lie up to 0.08 Å from its sites. A learned potential took the relaxation's first steps, and DFT finished it."]}, "run_times": {"this_property": ["r²SCAN single point, 6 runs (6 atoms): from 5 s (96 k-points, spin-polarised) to 32 s (1,000 k-points) on 4 vCPUs, summing to 1.8 min.", "r²SCAN relaxation (6 atoms, 7×7×7 k-mesh, 5 steps): 6 s on 4 vCPUs (AMD EPYC).", "r²SCAN relaxation (6 atoms, 768 k-points, 4 steps): 5 s on 16 vCPUs (AMD EPYC).", "r²SCAN single point with band energies (6 atoms, 360 k-points, bands at 216 k-points): 8 s on 4 vCPUs (Intel Xeon).", "The learned potential PET-MAD, first guess at the structure, which DFT may not use (6 atoms): 15 s on 4 vCPUs (AMD EPYC).", "r²SCAN single point, 17 runs: from 6 s (6 atoms, 256 k-points, light settings) to 34 s (6 atoms, 256 k-points, spin-polarised, light settings) on 4 vCPUs (AMD EPYC), summing to 4.5 min.", "r²SCAN single point, 3 runs: from 23 s (6 atoms, 1,000 k-points) to 3.4 min (60 atoms, 100 k-points) on 16 vCPUs (AMD EPYC), summing to 6.8 min.", "r²SCAN relaxation, 4 runs (6 atoms): from 9 s (5×5×5 k-mesh, 3 steps) to 23 s (96 k-points, spin-polarised, 6 steps) on 4 vCPUs (AMD EPYC), summing to 62 s.", "r²SCAN relaxation, 3 runs (60 atoms, 48 k-points, 6 steps): from 3.6 min to 9.5 min (spin-polarised) on 16 vCPUs (AMD EPYC), summing to 23 min.", "r²SCAN single point with band energies (6 atoms, 7×7×7 k-mesh, bands at 163 k-points): 14 s on 4 vCPUs (AMD EPYC).", "The learned potential PET-OMat, relaxations of the shaken end members, with the choice of their supercell (60 atoms): 25 s on 4 vCPUs (AMD EPYC).", "icet and the learned potential PET-OMat, search for a special quasirandom structure, and its relaxation to start DFT from (60 atoms): 19 s on 4 vCPUs (Intel Xeon).", "Together these used 8.4 vCPU-hours.", "Its runs, timed or not, include those on its pure end members."]}}